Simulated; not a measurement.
{"formula": "LiScIn2Cl6", "space_group": "Fm-3m", "property": "spin–orbit splittings at the band edges", "method": {"name": "r²SCAN with spin–orbit coupling", "program": "dft", "known_error": "In our tests on 11 semiconductors with no atom heavier than tellurium, r²SCAN's split-off energies were typically 5% under the measured ones (in Carrier and Wei, arXiv:cond-mat/0403409), while its gaps are usually too narrow, and its spin splittings have had only one test against measurement (Sakano et al., arXiv:1205.3005)."}, "notes": ["The bands, and so the gap, were made self-consistent with spin–orbit coupling, with no atom moved.", "The crystal has an inversion, which with time reversal keeps every level twofold, so no band's spins are split.", "The remaining notes are on the crystal's structure and ground state.", "The gap of a halide in r²SCAN+rVV10 is typically 25 to 35% too narrow, by our tests."], "structure": {"cell": {"a": 9.924}, "sites": [["Li", "4a", 0, 0, 0], ["Sc", "4b", 0.5, 0.5, 0.5], ["In", "8c", 0.25, 0.25, 0.25], ["Cl", "24e", 0.2515, 0, 0]], "relaxed_in": "r²SCAN+rVV10", "starting_structure": "a calculated one from the Open Quantum Materials Database"}, "values": {"r²SCAN_gap_without_the_coupling_eV": 3.42, "r²SCAN_gap_with_the_coupling_eV": 3.41, "valence_top_at": "X", "conduction_bottom_at": "Γ", "valence_spin_splitting_meV": 0, "valence_spin_splitting_coefficient_α_eV_Å": 0, "conduction_split_off_energy_eV": 0.006, "conduction_spin_splitting_meV": 0, "conduction_spin_splitting_coefficient_α_eV_Å": 0}, "ground_state": {"method": "r²SCAN+rVV10", "program": "dft", "energy_above_hull_meV_per_atom": 5, "magnetic_order": "none"}, "notes_on_the_results": {"notes": ["Without the coupling, the conduction edge at Γ is a threefold level. With it, the edge there is fourfold, counting spins, and a twofold level lies 6.5 meV higher, which is the split-off energy.", "Without the coupling, the valence edge isn't a threefold level that lies clear of the other bands, so it gets no split-off energy.", "The remaining notes are on the crystal's structure and ground state.", "The crystal lies 5 meV per atom above another structure of this formula, one from Alexandria in space group P2_1/c."]}, "run_times": {"this_property": ["r²SCAN single point, 2 runs (10 atoms): 4 s (4×4×4 k-mesh) and 7 s (6×6×6 k-mesh) on 4 vCPUs (Intel Xeon).", "r²SCAN single point with band energies, 2 runs (10 atoms, 4×4×4 k-mesh): 5 s (bands at 5 k-points) and 12 s (bands at 20 k-points) on 4 vCPUs (Intel Xeon).", "r²SCAN+SOC single point with band energies (10 atoms, 4×4×4 k-mesh, with a search for the band edges over many further k-points): 6 s on 16 vCPUs (AMD EPYC).", "Together these used 3.5 vCPU-minutes."]}}